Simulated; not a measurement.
{"formula": "SrMg2Au2Sn2", "space_group": "R-3m", "property": "band gap", "method": {"name": "HSE06, without phonons or spin–orbit coupling", "program": "dft", "known_error": "In our tests HSE06 closed several narrow gaps, of up to 0.3 eV, and an optical one of 0.75 eV. A zero can also be false where the real crystal has a lower symmetry."}, "structure": {"cell": {"a": 4.648, "c": 26.812}, "sites": [["Sr", "3a", 0, 0, 0], ["Mg", "6c", 0, 0, 0.1381], ["Au", "6c", 0, 0, 0.4402], ["Sn", "6c", 0, 0, 0.2538]], "relaxed_in": "r²SCAN", "starting_structure": "a calculated one from the Alexandria database"}, "values": {"band_gap_eV": 0.0, "band_gap_with_spin_orbit_eV": null}, "ground_state": {"method": "r²SCAN", "program": "dft", "energy_above_hull_meV_per_atom": 46, "band_gap_eV": 0.0, "band_gap_with_spin_orbit_eV": 0.0, "magnetic_order": "none"}, "notes_on_the_results": {"notes": ["HSE06 with spin–orbit coupling wasn't run, since so plain a metal would have no gap with it either."]}, "run_times": {"this_property": ["HSE06 single point with band energies (7 atoms, 100 k-points, bands at 4 k-points): 20 s on 16 vCPUs (AMD EPYC)."]}}